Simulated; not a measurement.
{"formula": "Nb2MoS6", "space_group": "C2/m", "property": "relaxed structure and formation energy", "method": {"name": "r²SCAN+rVV10", "program": "dft", "known_error": "On layered crystals in our tests, it missed measured formation enthalpies by 0.08 eV per atom and volumes by 1.9% on average. Its competing phases and elements may have used any of our builds. Put on one zero, their energies agreed within 0.13 meV per atom in nine of ten, but about one magnetic run in fifty ended in another state."}, "notes": ["The hull is built from a list of measured and predicted phases of these elements, in the same method. Most of those were relaxed by a learned potential and then loosely by DFT, which in a few left the potential's cell as it was.", "In our tests the cohesive energies of 22 transition metals missed by 0.4 eV per atom on average, and a compound carries its elements' errors in proportion.", "The states at the Fermi level are averaged over about 0.1 eV.", "A label such as S1 counts that element's sites, in the structure's order.", "The formation energy is relative to bcc Nb, bcc Mo and orthorhombic S₈.", "Our list of phases has no other structure of this formula, so none was compared."], "structure": {"cell": {"a": 15.617, "b": 3.363, "c": 7.102, "beta": 109.52}, "sites": [["Mo", "2a", 0, 0, 0], ["Nb", "4i", 0.3505, 0, 0.701], ["S", "4i", 0.1674, 0, 0.071], ["S", "4i", 0.1718, 0, 0.5687], ["S", "4i", 0.5085, 0, 0.754]], "relaxed_in": "r²SCAN+rVV10", "before_relaxation": {"source": "a guess, made by putting other elements into a known structure and scaling its cell", "space_group": "C2/m", "cell": {"a": 16.337, "b": 3.329, "c": 7.542, "beta": 114.27}, "sites": [["Mo", "2a", 0, 0, 0], ["Nb", "4i", 0.3444, 0, 0.681], ["S", "4i", 0.1558, 0, 0.0887], ["S", "4i", 0.1749, 0, 0.5672], ["S", "4i", 0.4988, 0, 0.7775]]}}, "values": {"formation_energy_eV_per_atom": -1.052, "energy_above_hull_meV_per_atom": 95, "cohesive_energy_eV_per_atom": 5.28, "band_gap_eV": 0.0, "states_at_fermi_level_per_eV_per_atom": 0.3, "unenhanced_sommerfeld_coefficient_mJ_per_K2_per_mol_of_atoms": 0.7, "density_g_per_cm3": 4.48, "volume_Å3_per_atom": 19.53, "magnetic_order": "none", "dimensions_of_bonding": 2, "is_polar": false, "nearest_neighbours_Å": {"Nb–S": 2.37, "Mo–S": 2.46}, "neighbours": {"Mo": "6 S (4 at 2.46 and 2 at 2.49 Å) and 4 Nb at 3.08 Å [MoS₆ octahedron, angles 81 to 99°]", "Nb": "6 S at 2.37 to 2.63 Å and 2 Mo at 3.08 Å [NbS₆ octahedron, uneven bonds, angles 82 to 104°]", "S1": "2 Nb at 2.42 Å and 1 Mo at 2.49 Å", "S2": "3 Nb (2 at 2.48 and 1 at 2.63 Å)", "S3": "1 Nb at 2.37 Å and 2 Mo at 2.46 Å"}, "shortest_distances_of_other_pairs_Å": {"Mo–Mo": 3.36, "Nb–Nb": 3.36}, "lowest_mixture_of_other_formulas": [{"formula": "NbS2", "space_group": "P6_3/mmc", "share_of_atoms": 0.667, "formation_energy_eV_per_atom": -1.225, "structure_is_from": "the Materials Project"}, {"formula": "MoS2", "space_group": "P6_3/mmc", "share_of_atoms": 0.333, "formation_energy_eV_per_atom": -0.991, "structure_is_from": "the Materials Project"}], "energy_above_that_mixture_meV_per_atom": 95}, "notes_on_the_results": {"notes": ["DFT reaches this structure both by itself and after a learned potential has taken the relaxation's first steps. No distortion of lower symmetry was looked for, except any that an order of spins or orbitals brings, so the crystal may be unstable against one.", "Through its 6 S, Mo shares edges with 2 Mo and 4 Nb. Through its 6 S, Nb shares edges with 2 Mo and 4 Nb.", "The strongest bonds, judged by their lengths, form layers, and the shortest contact between those is S–S at 3.50 Å.", "No lower state came from starting with parallel or opposed spins.", "It has no gap, as the valence and conduction bands overlap, by at least 0.37 eV."]}, "run_times": {"relaxation_and_ground_state": ["The learned potential PET-MAD, first guess at the structure, which DFT may not use (9 atoms): 12 s on 4 vCPUs (AMD EPYC).", "r²SCAN+rVV10 single point, 3 runs (9 atoms): from 10 s to 12 s (both of those: 60 k-points, spin-polarised) on 4 vCPUs (AMD EPYC), summing to 33 s.", "r²SCAN+rVV10 single point, 7 runs (spin-polarised, light settings): from 7 s (9 atoms, 192 k-points) to 17 s (18 atoms, 96 k-points) on 16 vCPUs (AMD EPYC), summing to 81 s.", "r²SCAN+rVV10 relaxation, 4 runs (9 atoms): from 9 s (96 k-points, 6 steps) to 16 s (225 k-points, 10 steps) on 16 vCPUs (AMD EPYC), summing to 49 s.", "r²SCAN+rVV10 single point with band energies, 3 runs (9 atoms, 288 k-points): from 8 s (bands at 29 k-points) to 24 s (bands at 1,367 k-points) on 16 vCPUs (AMD EPYC), summing to 44 s.", "Together these used 49 vCPU-minutes."]}}